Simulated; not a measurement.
{"formula": "FrCl5", "space_group": "C2/m", "property": "electric field gradients and quadrupole couplings", "method": {"name": "r²SCAN+rVV10", "program": "dft", "known_error": "In our tests on 74 crystals, 83 quadrupole couplings of various elements lay typically 10% from the measured ones, and within 25% four times in five, though small ones can be far off."}, "notes": ["The gradients are for atoms at rest. Vzz is the tensor's principal value of largest size. A coupling is the size of eQVzz/h, for the isotope's tabulated quadrupole moment Q (Stone, IAEA, INDC(NDS)-0833, 2021). A site's number counts its element's sites in the structure's order.", "We haven't compared a gradient at Fr with measurement, so the known error doesn't cover it.", "The values leave out spin–orbit coupling.", "The remaining notes are on the crystal's structure and ground state.", "Nearly all the compounds of Fr from which the hull is built are copies of like elements' compounds, so a missing competing phase is likelier than usual.", "DFT overbinds the Cl₃⁻ ion. In our test of the free ion, Cl⁻ and Cl₂ bind by 1.07 eV in CCSD(T), but by 1.50 in r²SCAN and 1.29 in HSE06. So a crystal that holds it can seem more stable than it is, by about that difference for each ion. In our tests on three salts of Br₃⁻ and I₃⁻, which are measured from the solid halogens, r²SCAN and HSE06 differed by under 0.1 eV, against 0.6 to 0.7 for those of F₃⁻.", "The gap of a halide in r²SCAN+rVV10 is typically 25 to 35% too narrow, by our tests."], "caution": "The crystal's structure or ground state is in some doubt; see the notes after the results.", "values": {"sites": {"Fr": {"Vzz_1e21_V_per_m2": 4.93, "asymmetry": 0.2}, "Cl1": {"Vzz_1e21_V_per_m2": 57.8, "asymmetry": 0.07, "Vzz_axis": "towards a neighbouring Cl", "isotope": "35Cl", "quadrupole_coupling_size_MHz": 114, "highest_NQR_line_MHz": 57.2}, "Cl2": {"Vzz_1e21_V_per_m2": 24.4, "asymmetry": 0.21, "Vzz_axis": "towards a neighbouring Cl", "isotope": "35Cl", "quadrupole_coupling_size_MHz": 48.3, "highest_NQR_line_MHz": 24.3}, "Cl3": {"Vzz_1e21_V_per_m2": 52.0, "asymmetry": 0.05, "Vzz_axis": "towards a neighbouring Cl", "isotope": "35Cl", "quadrupole_coupling_size_MHz": 103, "highest_NQR_line_MHz": 51.4}}}, "structure": {"cell": {"a": 9.266, "b": 6.651, "c": 7.421, "beta": 126.18}, "sites": [["Fr", "2a", 0, 0, 0], ["Cl", "2c", 0, 0, 0.5], ["Cl", "4i", 0.285, 0, 0.8228], ["Cl", "4i", 0.4442, 0, 0.5856]], "relaxed_in": "r²SCAN+rVV10", "starting_structure": "a guess, made by putting other elements into another crystal's structure, with its cell estimated from like compounds, by learned potentials and a fit to DFT's volumes"}, "ground_state": {"method": "r²SCAN+rVV10", "program": "dft", "energy_above_hull_meV_per_atom": 0, "magnetic_order": "none"}, "notes_on_the_results": {"notes": ["By Löwdin's projections, Cl1's p orbital along the axis of Vzz holds 1.07 electrons, and the two across it 1.98 each on average; Cl2's p orbital along the axis of Vzz holds 1.47 electrons, and the two across it 1.93 each on average; Cl3's p orbital along the axis of Vzz holds 1.11 electrons, and the two across it 1.98 each on average. These counts move charge from anions to cations, so they compare only between sites with like neighbours, and to about 0.03 electron. In our tests such counts followed large changes of a gradient, but not always those of about 10%.", "The remaining notes are on the crystal's structure and ground state.", "The crystal's relaxation began in space group Cm with 6 atoms in the primitive cell, and ended within 0.03 Å of the higher symmetry of space group C2/m.", "The crystal's strongest bonds, judged by their lengths, formed layers before its relaxation, and now form a three-dimensional network."]}, "run_times": {"this_property": ["r²SCAN+rVV10 single point with electric field gradients (6 atoms, 245 k-points): 47 s on 4 vCPUs (Intel Xeon).", "r²SCAN+rVV10 single point (6 atoms, 245 k-points): 59 s on 4 vCPUs (Intel Xeon).", "Together these used 7.1 vCPU-minutes."]}}